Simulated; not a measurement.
{"conductor": "NiAl (CsCl type)", "space_group": "Pm-3m (221)", "shape": "a free-standing wire along [100]", "atoms_in_the_bare_cut's_repeat": "Al16Ni16", "nominal_diameter_nm_at_r²SCAN's_lattice": 1.29, "series": ["The wires of NiAl (CsCl type) along [100]", "Conductors' bare wires of about 1.25 nm in diameter"], "about": "The ballistic conductance counts the channels that are open along the current, with the atoms at rest. It's the most that this perfect periodic structure could pass, with ideal contacts, and isn't a resistivity: a real line conducts far less once it's longer than a mean free path, and roughness can scatter its surface's states most.", "method": "Plane-wave PAW DFT in VASP, in r²SCAN, PBEsol and RPBE, at 450 eV, with the datasets Al and Ni, about 11 Å of vacuum and no dipole correction. The structure is r²SCAN's, and in PBEsol and RPBE it's scaled evenly to that method's own bulk volume, without being relaxed again. The self-consistent run, which gives the work function, has a Gaussian smearing of 0.06 eV, and k-points that span 60 Å or more. In its fixed potential we took the bands and their slopes at 66 k-points in r²SCAN, on a mesh that is 3 times as fine near the Fermi level. Our own script then continued each level linearly across its cell of that mesh, found the chemical potential at 300 K, and averaged the number of open channels over the electrons' energies. The bulk's values are calculated likewise, along the same direction. The nominal diameter and cross-section are those of a cylinder that holds the conductor's atoms at the bulk's mean volume for an atom. The excess energy is at 0 K, over as much of the bulk crystal as its atoms make. 1 fΩ m² is 10⁻¹⁵ Ω m², and one quantum is 77.5 µS.", "structure_found_by": "Of the round cuts of about this diameter through the crystal, we took the one that breaks the fewest bonds for its girth and keeps near the formula, by a count of bonds and not by DFT. It keeps r²SCAN's bulk lattice along its axis, in the shortest repeat. PBEsol relaxed all its atoms, both as cut and from a shaken start with no symmetry. The shaken one ended no lower, to within 9 meV, so r²SCAN then relaxed the other. Longer repeats and other packings weren't searched, so it needn't be the lowest form, and a real wire might reconstruct or break up. r²SCAN's relaxation has 0.1 eV of smearing, and k-points that span 40 Å or more. With those it also tried a start with parallel moments and one with mixed signs. No moment of 0.1 μB stayed that lowers the cell by 3 meV, so the final runs start with no spin.", "tests": "Our sums gave free electrons' exact conductance within 1% in one, two and three dimensions, but they can miscount at a node or a small gap, usually upwards, unless the mesh there is very fine. Several metals' bulk conductances are within about 1% of those that a second code, our DFT code, gave by another method, and CoSi's and CuAl2's within 3%. A finer mesh moved most tested bulks' by at most about 1%. In six wires, of Cu, Ru, Mo, NiAl, CoSi and NbAs, a cutoff of 600 eV, 5 Å more vacuum or denser k-points in the self-consistent run moved r²SCAN's conductance by at most 1.3%, its excess energy by 0.2% and its work function by 0.09 eV (2%). Two other settings matter more. ", "lab_check": "The conductance hasn't been checked against measurements. The work functions missed our check, on 24 clean faces of ten elements, in films of 1.5 nm or more, against Derry, Kern and Worth's recommended values (as arXiv:1902.07811 quotes them). On average r²SCAN's were 0.28 eV (5.9%) off, PBEsol's 0.20 eV (4.2%) and RPBE's 0.41 eV (8.7%), mostly too low, where our mark was 5%. Their changes between faces were 38 to 43% off, against a mark of 35%, though about 89% had the right sign.", "results": {"r²SCAN": {"ballistic_conductance_along": {"[100]": {"in_quanta_of_2e2_over_h": 15.1, "per_area_of_the_cross_section_per_fOhm_m2": 0.895, "the_bulk's_per_fOhm_m2": 0.988, "over_the_bulk's": 0.906, "quanta_with_the_chemical_potential_shifted_by_eV": {"-0.2": 16.8, "-0.1": 16.7, "+0.1": 13.5, "+0.2": 13.7}, "conductivity_over_the_bulk's_if_all_states_had_one_lifetime": 0.585}}, "density_of_states_at_the_chemical_potential_per_eV_and_atom_of_the_conductor": 0.475, "the_bulk's_density_of_states": 0.391, "work_function_eV": 4.41, "excess_energy_eV_per_atom": 0.517, "excess_energy_per_nominal_surface_J_m2": 2.28}, "PBEsol": {"lengths_scaled_by": 1.0003, "ballistic_conductance_along": {"[100]": {"in_quanta_of_2e2_over_h": 15.3, "per_area_of_the_cross_section_per_fOhm_m2": 0.905, "the_bulk's_per_fOhm_m2": 0.995, "over_the_bulk's": 0.909, "quanta_with_the_chemical_potential_shifted_by_eV": {"-0.2": 16.9, "-0.1": 16.6, "+0.1": 13.7, "+0.2": 13.3}, "conductivity_over_the_bulk's_if_all_states_had_one_lifetime": 0.59}}, "density_of_states_at_the_chemical_potential_per_eV_and_atom_of_the_conductor": 0.493, "the_bulk's_density_of_states": 0.401, "work_function_eV": 4.44, "excess_energy_eV_per_atom": 0.521, "excess_energy_per_nominal_surface_J_m2": 2.3}, "RPBE": {"lengths_scaled_by": 1.0186, "ballistic_conductance_along": {"[100]": {"in_quanta_of_2e2_over_h": 15.1, "per_area_of_the_cross_section_per_fOhm_m2": 0.861, "the_bulk's_per_fOhm_m2": 0.966, "over_the_bulk's": 0.891, "quanta_with_the_chemical_potential_shifted_by_eV": {"-0.2": 16.8, "-0.1": 16.6, "+0.1": 13.7, "+0.2": 13.5}, "conductivity_over_the_bulk's_if_all_states_had_one_lifetime": 0.575}}, "density_of_states_at_the_chemical_potential_per_eV_and_atom_of_the_conductor": 0.522, "the_bulk's_density_of_states": 0.425, "work_function_eV": 4.27, "excess_energy_eV_per_atom": 0.432, "excess_energy_per_nominal_surface_J_m2": 1.84}}, "agreement_on_the_conductance_per_area": {"[100]": {"range_across_methods_as_percent_of_their_mean": 5, "it_is": "below the bulk's in every method"}}, "inside_the_wire": {"about": "In r²SCAN. The shares of the conductance along [100] weigh each state by its projections on the atoms' spheres, which favour d orbitals.", "a_bond_joins_atoms_of_the_ideal_cut_within_A": 2.97, "percent_of_the_bulk's_bonds_lost": 19, "mean_change_in_a_bond's_length_percent": -1.0, "widest_distance_across_between_nuclei_A": 11.6, "percent_of_atoms_that_lost_a_bond": 62, "percent_of_the_conductance_on_those": 72}, "structure_in_r²SCAN": {"repeat_A": [[2.8616, 0.0, 0.0]], "currents'_directions": {"[100]": [1.0, 0.0, 0.0]}, "atoms_A": [["Ni", 0.0, 5.7, 8.463], ["Al", 1.431, 4.289, 9.873], ["Al", 1.431, 7.111, 9.873], ["Ni", 0.0, 5.7, 11.282], ["Al", 1.431, 4.301, 7.015], ["Al", 1.431, 7.099, 7.015], ["Ni", 0.0, 8.47, 8.448], ["Ni", 0.0, 2.93, 8.448], ["Ni", 0.0, 8.47, 11.297], ["Ni", 0.0, 2.93, 11.297], ["Al", 1.431, 4.301, 12.731], ["Al", 1.431, 7.099, 12.731], ["Ni", 0.0, 5.7, 5.489], ["Al", 1.431, 1.48, 9.873], ["Al", 1.431, 9.92, 9.873], ["Ni", 0.0, 8.538, 5.707], ["Ni", 0.0, 5.7, 14.256], ["Ni", 0.0, 2.863, 5.707], ["Al", 1.431, 1.366, 7.011], ["Al", 1.431, 10.035, 7.011], ["Al", 1.431, 4.142, 4.28], ["Al", 1.431, 7.258, 4.281], ["Al", 1.431, 1.365, 12.734], ["Al", 1.431, 10.034, 12.734], ["Ni", 0.0, 8.537, 14.039], ["Ni", 0.0, 2.862, 14.038], ["Ni", 0.0, 11.237, 8.53], ["Ni", 0.0, 0.163, 8.53], ["Ni", 0.0, 11.237, 11.216], ["Ni", 0.0, 0.163, 11.215], ["Al", 1.431, 4.142, 15.465], ["Al", 1.431, 7.258, 15.465]]}, "run_times": ["r²SCAN relaxation of a bulk crystal, in VASP, 2 runs (2 atoms): 11 to 27 s each on 16 vCPUs (AMD EPYC).", "r²SCAN bands of a bulk crystal, in VASP (2 atoms): 209 s on 16 vCPUs (AMD EPYC).", "PBEsol relaxation of a bulk crystal, in VASP, 2 runs (2 atoms): 7 to 8 s each on 16 vCPUs (AMD EPYC).", "PBEsol bands of a bulk crystal, in VASP (2 atoms): 84 s on 16 vCPUs (AMD EPYC).", "RPBE relaxation of a bulk crystal, in VASP, 2 runs (2 atoms): 8 to 10 s each on 16 vCPUs (AMD EPYC).", "RPBE bands of a bulk crystal, in VASP (2 atoms): 85 s on 16 vCPUs (AMD EPYC).", "PBEsol relaxation of a wire, in VASP, 2 runs (32 atoms): 569 to 570 s each on 32 vCPUs (AMD EPYC).", "r²SCAN relaxation of a wire, in VASP (32 atoms): 454 s on 32 vCPUs (AMD EPYC).", "r²SCAN single point of a wire, in VASP, 2 runs (32 atoms): 764 to 929 s each on 32 vCPUs (AMD EPYC).", "r²SCAN bands of a wire, in VASP (32 atoms): 1,827 s on 32 vCPUs (AMD EPYC).", "r²SCAN single point of a bulk crystal, in VASP (2 atoms): 51 s on 16 vCPUs (AMD EPYC).", "PBEsol bands of a wire, in VASP (32 atoms): 1,070 s on 32 vCPUs (AMD EPYC).", "PBEsol single point of a bulk crystal, in VASP (2 atoms): 22 s on 16 vCPUs (AMD EPYC).", "RPBE bands of a wire, in VASP (32 atoms): 893 s on 32 vCPUs (Intel Xeon).", "RPBE single point of a bulk crystal, in VASP (2 atoms): 22 s on 16 vCPUs (AMD EPYC)."]}